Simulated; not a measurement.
{"formula": "ZrTi2Ni4Sb4", "space_group": "I-42m", "property": "Seebeck coefficient against doping and temperature", "of": {"carriers": "electrons"}, "method": {"name": "Boltzmann equation at a constant relaxation time, on HSE06's bands with spin–orbit coupling, as our own script fitted them to its levels and r²SCAN's", "program": "The DFT code and BoltzTraP2 26.3.1", "known_error": "In our tests on 16 doped crystals with gaps under 1 eV in r²SCAN, it missed 66 measured coefficients by 20 μV/K in the median, and nine in ten by under 70."}, "notes": ["BoltzTraP2 interpolated the bands from 347 k-points that symmetry leaves distinct, and misses further points near the edges by about 4 meV.", "In an intermetallic compound of a transition metal, HSE06 can make the gap far too wide.", "Each mass is that of one parabolic band with as many electrons and the same conductivity or Seebeck coefficient. Those are of the electrons alone, and count the undoped crystal's own among them.", "The values without an axis are for grains of all orientations side by side.", "While one sign of carrier conducts, the coefficient depends on how the relaxation time changes with energy, and not on its length. The second set of values has scattering in proportion to the density of states, which in doped crystals missed measurements by more, nearly always falling short, and sometimes had the wrong sign.", "Doping only moves the Fermi level in the static crystal's bands, which is crude at 10²¹ per cm³. Phonon drag and polarons are left out, and whether the crystal can be so doped or so heated isn't calculated."], "caution": "Some of these results are doubtful; see the notes after them.", "structure": {"cell": {"a": 5.954, "c": 11.733}, "sites": [["Zr", "2a", 0, 0, 0], ["Ti", "4d", 0, 0.5, 0.25], ["Ni", "8i", 0.2408, 0.2408, 0.1328], ["Sb", "4c", 0, 0.5, 0], ["Sb", "4e", 0, 0, 0.2635]], "relaxed_in": "r²SCAN", "starting_structure": "a calculated one from the Open Quantum Materials Database"}, "values": {"net_doping_per_cm3": [1e+18, 1e+19, 1e+20, 1e+21], "seebeck_coefficient_microvolt_per_K": {"300 K": [-551, -355, -177, -52], "600 K": [-649, -454, -261, -101], "900 K": [-262, -490, -315, -141]}, "seebeck_coefficient_with_scattering_by_density_of_states_microvolt_per_K": {"300 K": [-480, -286, -126, -25], "600 K": [-587, -391, -204, -53], "900 K": [-457, -438, -252, -81]}, "seebeck_coefficient_by_axis_microvolt_per_K": {"a": {"300 K": [-570, -374, -194, -62], "600 K": [-670, -477, -282, -117], "900 K": [-130, -502, -339, -160]}, "c": {"300 K": [-542, -346, -167, -43], "600 K": [-636, -439, -246, -86], "900 K": [-403, -480, -295, -120]}}, "conductivity_over_relaxation_time_1e18_per_ohm_m_s": {"300 K": [0.031, 0.31, 3.1, 30], "600 K": [0.031, 0.31, 3.1, 30], "900 K": [0.08, 0.31, 3.0, 28]}, "conductivity_over_relaxation_time_by_axis_1e18_per_ohm_m_s": {"a": {"300 K": [0.015, 0.15, 1.6, 21], "600 K": [0.018, 0.18, 1.9, 22], "900 K": [0.062, 0.21, 2.0, 22]}, "c": {"300 K": [0.061, 0.61, 5.9, 48], "600 K": [0.056, 0.56, 5.5, 46], "900 K": [0.12, 0.51, 4.9, 42]}}, "undoped_seebeck_coefficient_microvolt_per_K": {"600 K": -28, "900 K": -65}, "undoped_seebeck_coefficient_with_scattering_by_density_of_states_microvolt_per_K": {"600 K": -524, "900 K": -379}, "undoped_seebeck_coefficient_by_axis_microvolt_per_K": {"a": {"600 K": 271, "900 K": 92}, "c": {"600 K": -408, "900 K": -264}}, "undoped_conductivity_over_relaxation_time_1e18_per_ohm_m_s": {"600 K": 0.002, "900 K": 0.072}, "undoped_conductivity_over_relaxation_time_by_axis_1e18_per_ohm_m_s": {"a": {"600 K": 0.0017, "900 K": 0.06}, "c": {"600 K": 0.0027, "900 K": 0.095}}, "undoped_carriers_of_each_sign_per_cm3": {"600 K": 3.5e+16, "900 K": 1.4e+18}, "fermi_level_above_the_conduction_band_bottom_eV": {"300 K": [-0.1, -0.03, 0.04, 0.22], "600 K": [-0.25, -0.13, 0.0, 0.21], "900 K": [-0.38, -0.25, -0.07, 0.18]}, "conductivity_mass_in_electron_masses": {"300 K": [0.92, 0.92, 0.92, 0.92], "600 K": [0.92, 0.92, 0.92, 0.95], "900 K": [0.94, 0.94, 0.95, 1.0]}, "seebeck_mass_in_electron_masses": {"300 K": [1.6, 1.6, 1.7, 1.8], "600 K": [1.7, 1.7, 1.7, 1.8], "900 K": [1.8, 1.8, 1.8, 1.9]}, "highest_power_factor_over_relaxation_time_1e10_W_per_m_K2_s": {"300 K": 11, "600 K": 31, "900 K": 56}, "doping_at_that_power_factor_per_cm3": {"300 K": 2e+20, "600 K": 7e+20, "900 K": 1e+21}, "seebeck_coefficient_at_that_power_factor_microvolt_per_K": {"300 K": -121, "600 K": -122, "900 K": -141}, "gap_of_these_bands_eV": 0.92}, "ground_state": {"method": "r²SCAN", "program": "dft", "energy_above_hull_meV_per_atom": 11, "magnetic_order": "none"}, "notes_on_the_results": {"notes": ["The bands are r²SCAN's, corrected by a fit to HSE06's own levels at 47 k-points. Near the edges the fit misses a point that is left out of it by about 9 meV, on average.", "The bands have a gap of 0.92 eV, against a gap of 0.81 eV in r²SCAN with spin–orbit coupling. HSE06 was made self-consistent on a thin k-mesh, which can widen a narrow gap by about 0.05 eV.", "Within 0.3 eV of their bottom, the conduction bands have minima at the zone-boundary point k = (0, 0, 1) (one valley), at the zone-boundary point k = (0, 0, 1) (one valley, 0.05 eV higher) and at the zone-boundary point k = (0, 0, 1) (one valley, 0.19 eV higher). Here k is in the reciprocal axes of the conventional cell. Near the valence band's top the fit misses one of HSE06's own levels by 42 meV. Valleys with a barrier of under 15 meV between them count as one.", "The undoped crystal's own electrons and holes change the coefficient by 10 μV/K or more up to 10¹⁹ per cm³ at 900 K, and the second set's often at heavier doping and lower temperature too. Those values hang on the gap, and on giving electrons and holes the same relaxation time.", "The undoped values hang on the gap, and the coefficient above all on the assumption that electrons and holes have the same relaxation time. At 600 K they hold only for a perfect crystal, since a real one's defects can outnumber so few carriers. At 300 K the gap is too wide for the sums to give them.", "The highest power factor is sought among the dopings of 10¹⁷ to 10²¹ per cm³ that give the coefficient the carriers' own sign, and leave the Fermi level within 0.5 eV of the gap. At 900 K it is still rising at one of those limits.", "The remaining notes are on the crystal's structure and ground state.", "Without spin–orbit coupling, a narrow gap in r²SCAN of a compound of Sb, Te, Hg or Tl can be too wide as well as too narrow."]}, "run_times": {"this_property": ["r²SCAN+SOC single point with band energies, 9 runs (11 atoms, 5×5×5 k-mesh): from 15 s (bands at 27 k-points) to 76 s (bands at 66 k-points) on 16 vCPUs, summing to 7.1 min.", "Gaussian-process model of a hybrid's correction to the bands, 4 runs: 3 to 6 s each on 4 vCPUs (AMD EPYC), summing to 17 s.", "HSE06+SOC single point with band energies, 3 runs (11 atoms, 16 k-points, light settings): from 3.6 min (bands at 18 k-points) to 4.9 min (bands at 12 k-points) on 16 vCPUs, summing to 13 min.", "BoltzTraP2, band interpolation and Boltzmann transport (11 atoms, 22 bands, 347 irreducible k-points): 10 s on 4 vCPUs (AMD EPYC).", "BoltzTraP2, band interpolation and search for valleys (11 atoms, 22 bands, 347 irreducible k-points): 4 s on 4 vCPUs (AMD EPYC).", "Together these used 5.4 vCPU-hours."]}}